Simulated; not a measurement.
{"formula": "BaHo2NiO5", "space_group": "Immm", "property": "magnetic ground state among collinear orders", "method": {"name": "r²SCAN+U (U = 2.4 eV on Ni)", "program": "our DFT code", "known_error": "On oxides and halides with a U in our tests, it told rightly whether a magnet has a net moment or is an antiferromagnet in 158 of 184, missed measured ordered moments by 0.3 μB on average, and gave an order to 10 of 11 that really have none. Its competing phases and elements may have used one too. Put on one zero, their energies agreed within 0.13 meV per atom in nine of ten, but about one magnetic run in fifty ended in another state."}, "notes": ["The moments are spins alone, and a site's is that within a sphere whose radius is about 0.4 of its atom's shortest bond.", "A label such as O2 counts that element's sites, in the structure's order.", "Ho is calculated as trivalent, with its 4f electrons held in the core, so their moment and levels are left out. Its PAW file is pslibrary's, regenerated with an added f projector that was set by agreement with VASP.", "In our tests on oxides of divalent Mn or Ni, the gap in r²SCAN with a U was mostly too narrow, by up to 1.8 eV."], "caution": "Some of these results are doubtful; see the notes after them.", "structure": {"cell": {"a": 3.756, "b": 5.73, "c": 11.287}, "sites": [["Ba", "2a", 0, 0, 0], ["Ho", "4j", 0.5, 0, 0.297], ["Ni", "2c", 0.5, 0.5, 0], ["O", "2d", 0.5, 0, 0.5], ["O", "8l", 0, 0.2398, 0.3497]], "relaxed_in": "r²SCAN+U (U = 2.4 eV on Ni)", "starting_structure": "a measured one from the Crystallography Open Database"}, "values": {"magnetic_order_without_4f_moments": "antiferromagnetic", "kind_of_order_is_decided_in_this_method": true, "net_moment_without_4f_moments_μB_per_formula_unit": 0.0, "site_moments_without_4f_moments_μB": {"Ni": [1.6, -1.6], "O2": [0.05, -0.05]}, "list_of_orders": [{"order": "the ground state's order (spins opposed in all of the Ni–Ni pairs at 3.76 Å, none at 5.73 Å and half at 6.60 Å)", "energy_meV_per_magnetic_atom": -59}, {"order": "spins opposed in all of the Ni–Ni pairs at 3.76 Å, all at 5.73 Å and half at 6.60 Å", "energy_meV_per_magnetic_atom": -59}, {"order": "spins opposed in none of the Ni–Ni pairs at 3.76 Å, none at 5.73 Å and all at 6.60 Å", "energy_meV_per_magnetic_atom": -0.9}, {"order": "spins opposed in none of the Ni–Ni pairs at 3.76 Å, all at 5.73 Å and half at 6.60 Å", "energy_meV_per_magnetic_atom": -0.5}, {"order": "parallel spins", "energy_meV_per_magnetic_atom": 0}]}, "ground_state": {"method": "r²SCAN+U", "program": "our DFT code", "energy_above_hull_meV_per_atom": 9}, "notes_on_the_results": {"notes": ["By their coarse meshes of k-points, the list's energies can be several meV off.", "Spins are opposed in all of the Ni–Ni pairs at 3.76 Å. The spins form alternating (101) layers, 3.6 Å apart. The pairs that O bridges at over 140° are Ni–O–Ni at 3.76 Å (180°), all opposed.", "This is the lowest state found from six collinear starts. The list's distances and energies, per Ni, are from rougher runs with fewer k-points, on the structure relaxed from parallel spins. With the full k-points, and relaxed only where that promised a gain, this state lies 59 meV per Ni below parallel spins. Relaxing this order promised next to no gain, so its structure is the one to which the parallel start relaxed. The list leaves out the state without moments, which lies at +1686."]}}